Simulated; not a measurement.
{"formula": "Tl2SeO4", "space_group": "Pnma", "property": "the thermal expansion, the Grüneisen parameter, and the volume and bulk modulus when warm", "method": {"name": "quasi-harmonic phonons, starting from the crystal as relaxed in r²SCAN", "program": "The DFT code; the learned potential PET-OMAD; the learned potential PET-MAD; the learned potential PET-OMat", "settings": {"functional": "PBEsol", "axes": false}, "run_in": "PBEsol", "in_general": "Phonons at a few wavevectors are calculated with the crystal pulled and pushed, after relaxing it in the chosen functional. Grüneisen's relation gives the expansion, at the volume of 0 K. Further anharmonicity and magnetic disorder are left out. For 50 simple crystals at 300 K, PBEsol and r²SCAN were typically 5–10% off measurement, and one time in ten a quarter off (Adachi, 2009; Corruccini and Gniewek, 1961; others). The DFT code gives the forces and stresses. Our own scripts take the compliance and the phonons by finite differences, and sum over the modes. Learned potentials, on structures that they relaxed, usually guide the choice of wavevectors and swelling."}, "structure": {"cell": {"a": 8.008, "b": 5.874, "c": 11.257}, "sites": [["Tl", "4c", 0.0153, 0.25, 0.2226], ["Tl", "4c", 0.3252, 0.25, 0.9186], ["Se", "4c", 0.2933, 0.25, 0.5712], ["O", "4c", 0.2537, 0.25, 0.4265], ["O", "4c", 0.4953, 0.25, 0.5982], ["O", "8d", 0.2077, 0.0176, 0.6277]], "relaxed_in": "r²SCAN", "starting_structure": "a measured one from the Crystallography Open Database"}, "values": {"mean_linear_thermal_expansion_at_300_K_by_PBEsol_in_10⁻⁶/K": null, "mean_linear_thermal_expansion_from_300_to_1000_K_by_PBEsol_in_10⁻⁶/K": null, "mean_Grüneisen_parameter_at_300_K_by_PBEsol": null, "thermal_pressure_coefficient_at_300_K_by_PBEsol_in_MPa/K": null, "Reuss_bulk_modulus_at_300_K_by_PBEsol_in_GPa": null, "heat_capacity_at_constant_pressure_at_300_K_by_PBEsol_in_J/(K·mol_of_atoms)": null, "volume_at_300_K_with_vibrations_by_PBEsol_in_Å³_per_atom": null, "mean_linear_thermal_expansion_at_300_K_in_the_full_quasi-harmonic_approximation_by_PBEsol_in_10⁻⁶/K": null, "share_of_the_positive_part_of_the_expansion_at_300_K_that_modes_with_a_negative_Grüneisen_parameter_cancel_by_PBEsol_in_%": null}, "notes_on_the_results": {"notes": ["Thermal expansion, quasi-harmonic to first order, in the DFT code with PBEsol, after relaxing the crystal again in that method, to 18.54 Å³ per atom. The expansion isn't settled, since near the volume that zero-point motion gives the crystal there is an imaginary mode of 12i cm⁻¹ at q = (1/2, 0, 1/2), which has 67% of its kinetic energy on Tl. The energy's lowest curvature along any of the modes is −0.022 eV/Å², which here the atoms' finite shifts or the k-points could feign, so whether the crystal is unstable isn't known. Here q is in the reciprocal axes of the conventional cell."]}, "run_times": {"this_calculation": ["PBEsol single point, 44 runs: from 15 s (28 atoms, 16 k-points) to 57 s (28 atoms, 80 k-points) on 4 vCPUs (Intel Xeon), summing to 21 min.", "PBEsol single point, 28 runs: from 8 s (28 atoms, 80 k-points) to 71 s (56 atoms, 16 k-points) on 16 vCPUs, summing to 17 min.", "PBEsol relaxation (28 atoms, 16 k-points, 9 steps): 68 s on 4 vCPUs (Intel Xeon).", "PBEsol relaxation (28 atoms, 80 k-points, 2 steps): 66 s on 16 vCPUs (Intel Xeon).", "The learned potential PET-OMAD, relaxation, and quasi-harmonic phonons in supercells (28-atom unit cell): 2.7 min on 4 vCPUs (AMD EPYC).", "The learned potential PET-MAD, relaxation, and quasi-harmonic phonons in supercells (28-atom unit cell): 3.9 min on 4 vCPUs (AMD EPYC).", "The learned potential PET-OMat, relaxation, and quasi-harmonic phonons in supercells (28-atom unit cell): 2.6 min on 4 vCPUs (AMD EPYC).", "The learned potential PET-MAD, search for soft phonons and shears in small supercells, with nothing relaxed (28-atom unit cell, 8 irreducible q-points): 66 s on 4 vCPUs (AMD EPYC).", "The learned potential PET-OMat, search for soft phonons and shears in small supercells, with nothing relaxed (28-atom unit cell, 8 irreducible q-points): 56 s on 4 vCPUs (AMD EPYC).", "Together these used 7.0 vCPU-hours."]}}